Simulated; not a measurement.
{"material": "amorphous In₅₄Sn₃₂Ga₁₄ oxide", "nominal_atomic_percent": {"Ga": 5.26, "In": 20.3, "O": 62.41, "Sn": 12.03}, "how_its_cells_were_made": "The learned potential PET-MAD-S 1.6 cooled 6 melts of about 100 atoms (starting temperature 3600 to 4100 K) at 78 to 89 K/ps, with its pressure corrected to DFT's, to 45% of their starting temperature, and then to 300 K in a few ps. VASP, in r²SCAN+rVV10 without spin, then relaxed each glass's atoms and volume at 0 K. Springs kept the hot anions from pairing. So fast a quench leaves more disorder than a real glass has, and the composition may really crystallise or unmix.", "cell": "Number 1 of 6. One cell's values scatter about the glass's.", "atoms_in_the_cell": {"Ga": 5, "In": 21, "O": 63, "Sn": 12}, "structure": {"method": "A learned potential's quench, last relaxed in r²SCAN+rVV10 by our DFT code.", "cubic_cell_side_angstrom": 10.912, "positions_angstrom": {"Ga": [[8.52, 1.41, 3.64], [7.16, 5.01, 10.59], [3.69, 4.55, 3.59], [9.94, 6.58, 0.92], [4.66, 1.5, 9.01]], "In": [[8.63, 6.82, 8.14], [7.43, 1.2, 10.08], [10.89, 3.79, 7.0], [6.05, 9.53, 7.81], [2.79, 6.65, 5.95], [0.27, 8.7, 5.97], [1.32, 6.93, 2.61], [3.02, 9.52, 0.32], [10.55, 1.16, 1.04], [1.56, 1.17, 9.46], [2.75, 1.32, 2.09], [6.09, 6.61, 5.56], [7.09, 3.66, 7.17], [1.07, 6.53, 9.17], [1.6, 4.13, 1.03], [10.88, 3.61, 3.77], [7.27, 4.45, 3.33], [2.64, 9.38, 8.11], [4.57, 7.1, 2.41], [8.18, 9.52, 5.11], [1.68, 1.33, 5.65]], "O": [[3.03, 2.22, 8.48], [2.79, 7.77, 9.73], [4.61, 6.98, 7.09], [9.04, 5.1, 0.27], [3.89, 1.87, 5.78], [9.7, 10.24, 0.25], [6.52, 3.32, 5.04], [3.77, 5.19, 1.66], [2.81, 5.28, 8.27], [9.8, 8.6, 4.09], [9.71, 9.96, 6.76], [8.42, 7.77, 1.05], [7.67, 3.69, 9.35], [10.42, 5.0, 8.62], [10.27, 5.82, 2.72], [5.35, 5.67, 3.69], [0.48, 2.82, 10.39], [9.71, 0.28, 2.76], [1.58, 7.66, 7.34], [9.09, 0.66, 8.78], [4.26, 2.83, 3.02], [5.31, 8.37, 9.45], [7.92, 8.98, 8.9], [6.8, 8.51, 6.15], [5.26, 10.67, 4.21], [8.98, 2.91, 7.2], [9.65, 7.3, 6.41], [5.16, 5.15, 10.18], [3.88, 7.93, 4.49], [7.58, 9.55, 3.08], [10.6, 1.77, 5.04], [3.81, 4.89, 5.47], [6.73, 1.38, 2.87], [8.06, 0.72, 5.34], [5.52, 2.1, 10.59], [1.84, 4.84, 3.2], [8.89, 2.18, 0.3], [1.82, 10.11, 6.1], [4.24, 9.84, 6.84], [7.27, 5.69, 7.02], [1.07, 7.15, 4.7], [3.46, 10.77, 9.53], [2.85, 8.09, 1.84], [5.24, 3.24, 7.89], [0.86, 2.5, 2.25], [5.66, 8.44, 1.38], [6.95, 10.4, 0.34], [6.18, 0.61, 8.42], [10.2, 7.68, 9.36], [4.2, 10.81, 1.55], [0.02, 8.14, 1.53], [0.85, 10.12, 8.97], [1.56, 0.28, 0.62], [0.82, 5.88, 0.32], [8.89, 3.15, 3.23], [6.57, 4.34, 1.34], [2.47, 0.33, 3.9], [10.23, 4.77, 5.31], [0.5, 1.64, 7.56], [3.04, 2.77, 0.5], [7.78, 6.27, 4.19], [1.74, 3.47, 6.02], [7.28, 6.62, 9.76]], "Sn": [[3.49, 3.59, 7.05], [9.72, 6.52, 4.56], [4.35, 6.56, 9.02], [6.95, 8.4, 10.69], [6.04, 10.44, 2.16], [3.58, 9.87, 4.94], [9.83, 9.71, 9.22], [9.37, 9.29, 2.07], [4.79, 3.68, 0.69], [5.38, 1.81, 4.43], [9.61, 3.62, 9.97], [9.57, 1.06, 6.79]]}}, "density": {"method": "The volume that VASP's r²SCAN+rVV10 gave after the learned potential's quench.", "known_error": "It was 4% from the measured density (root mean square) in 45 oxide glasses and dense films.", "g_per_cm3": 6.64}, "thermal_conductivity": {"method": "Calculated by the harmonic theory of Allen and Feldman, in r²SCAN+rVV10 without spin, by our plane-wave PAW DFT code. That relaxed the cell's atoms again at its volume, to 0.003 eV/Å, and found its force constants by perturbation theory, at 500 eV and Γ. They were interpolated to 4×4×4 wavevectors, with the long-ranged forces of the Born charges. A mode's diffusivity sums its couplings to the others by the heat flux, and we gave that sum's delta function a Gaussian's standard deviation of 1 meV, which is four spacings of the lower half of the modes. The modes have Bose–Einstein statistics, and the structure is frozen at every temperature. Anharmonicity, the long free paths of sound waves, any electrons' heat and a film's interfaces are left out.", "known_error": "It usually reads low, and it failed its check on films. For about 55 bulk oxide glasses at room temperature, it gave a median 0.8 of the measured value, and 0.65 to 1.1 for eight in ten. About a quarter of those were measured as diffusivities, which we multiplied by our own heat capacities. For 19 oxide and nitride films the median was 0.8 too, but that range was 0.5 to 1.6, and it predicted the changes between one laboratory's films no better than assuming none. In–Zn and In–Ga–Zn oxides read 0.45 to 0.75, and no oxide of Hf or Zr could be checked. Other temperatures are nearly unchecked, and the cold values can be much lower still, as Si₃N₄'s was at 100 K.", "at_300_k_w_per_m_k": 0.807, "along_x_y_and_z_at_300_k_w_per_m_k": [0.829, 0.794, 0.797], "by_temperature_w_per_m_k": {"100 K": 0.446, "150 K": 0.589, "200 K": 0.689, "250 K": 0.758, "300 K": 0.807, "400 K": 0.865, "500 K": 0.897, "600 K": 0.916}}, "dielectric_response": {"method": "Perturbation theory in r²SCAN+rVV10 by our DFT code, on a shifted 2×2×2 mesh, with the ions' part from the harmonic modes at Γ. One soft mode can dominate that part in a cell.", "known_error": "These weren't themselves checked against measurements. In 356 oxide cells both constants were a median 2% above those of a method in VASP, whose static constant erred by about 25% against measured oxides. That one was 1.6 to 1.8 times too high for five of nine films with much La or Zr, and only 0.4 to 0.6 of the four highest measured constants, those of Nb₂O₅, SrTa₂O₆, LaLuO₃ and a bismuth borate.", "electronic_dielectric_constant": 4.35, "static_dielectric_constant": 16.2, "mean_born_charges_e": {"Ga": 3.09, "In": 3.31, "O": -2.11, "Sn": 4.01}}, "run_times": ["r²SCAN+rVV10 relaxation, perturbation theory with a field and Allen–Feldman sums in our DFT code (101 atoms): 765 s on 16 vCPUs (AMD EPYC)."]}